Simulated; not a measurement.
{"formula": "Dy2O3", "space_group": "Ia-3", "property": "surface energy and band edges", "of": {"face": "(2 0 1)", "termination": "O, with Dy at 0.87 Å, DyO2 at 1.04 Å, 2 O at 1.33 Å and O at 1.58 Å beneath it as cut"}, "method": {"name": "r²SCAN on a slab", "program": "our DFT code", "known_error": "In our r²SCAN tests on ten faces, ionisation energies were 0.8 eV too low on average and up to 1.7 (MgO and ZnO), and seven faces' affinities 0.4 eV off on average and up to 1.2; the surface energy is untested."}, "notes": ["The band edges are the crystal's own, and leave out the face's states in the gap.", "The cut isn't flat, but goes round some atoms.", "The cut breaks 17.5 Dy–O (2.25 to 2.33 Å) bonds per nm², for the two new faces together.", "The band edges leave out the 4f levels of Dy, which may really lie in the gap and set the ionisation energy or the affinity.", "The slab is bare and stoichiometric. A learned potential (PET-OMat) chose its cut and starting positions, from which r²SCAN relaxed it, with its middle held. A reconstruction may have been missed.", "The remaining notes are on the crystal's structure and ground state.", "Dy is calculated as trivalent, with its 4f electrons held in the core, so their moment and levels are left out. Its PAW file is pslibrary's, regenerated with an added f projector that was set by agreement with VASP.", "The gap in r²SCAN is usually too narrow, but the 4f levels that are left out, above all Pr's and Tb's, can really lie inside a wide gap, and make the real one narrower still."], "caution": "The crystal's structure or ground state is in some doubt; see the notes after the results.", "values": {"surface_energy_J_per_m2": 1.95, "ionisation_energy_eV": 6.13, "electron_affinity_eV": 1.64, "gap_at_face_eV": 2.73, "filled_surface_states_above_valence_top_eV": 1.08, "empty_surface_states_below_conduction_bottom_eV": 0.68, "tensile_surface_stress_averaged_over_directions_N_per_m": -0.6, "outer_atoms_move_out_from_slab_middle_A": {"O": -0.08}}, "structure": {"cell": {"a": 10.598}, "sites": [["Dy", "8a", 0, 0, 0], ["Dy", "24d", 0.2825, 0, 0.25], ["O", "48e", 0.0986, 0.141, 0.6295]], "relaxed_in": "r²SCAN", "starting_structure": "a calculated one from the Materials Project", "slab": {"atoms": 320, "thickness_A": 19.0, "surface_cell": {"a": 10.6, "b": 23.7, "gamma": 90.0}}}, "ground_state": {"method": "r²SCAN", "program": "our DFT code", "energy_above_hull_meV_per_atom": 0, "magnetic_order_without_4f_moments": "none"}, "notes_on_the_results": {"notes": ["A calculation of the band edges in HSE06 failed.", "The remaining notes are on the crystal's structure and ground state.", "Only estimates put some other structures of this formula higher, so one may still be lower. They rest partly on a stored DFT result in VASP's r²SCAN+rVV10, shifted by a fit to the scale of our DFT code's r²SCAN, and partly on a structure that a learned potential relaxed, and DFT didn't."]}, "run_times": {"this_property": ["The learned potential PET-OMat, first guess at the structure, which DFT may not use (40 atoms): 16 s on 4 vCPUs (AMD EPYC).", "The learned potential PET-OMat, screening and relaxations of candidate slabs, 5 runs: from 9 s (at most 128 atoms) to 4.4 min (at most 200 atoms, 5 faces) on 16 vCPUs, summing to 10 min.", "Our DFT code, r²SCAN relaxation in a fixed cell, 6 runs (cell with vacuum): from 36 s (80 atoms, 4 k-points, 5 steps) to 8.1 min (320 atoms, 2 k-points, 4 steps) on 16 vCPUs, summing to 18 min.", "Our DFT code, r²SCAN single point, 11 runs: from 15 s (40 atoms, 22 k-points) to 4.6 min (320 atoms, 2 k-points, cell with vacuum) on 16 vCPUs (AMD EPYC), summing to 16 min.", "Our DFT code, r²SCAN single point, 2 runs (40 atoms): 22 s (32 k-points) and 48 s (36 k-points) on 4 vCPUs.", "Our DFT code, r²SCAN single point with band energies, 3 runs (cell with vacuum): from 2.5 min (120 atoms, 9 k-points, bands at 14 k-points) to 11 min (320 atoms, 2 k-points, bands at 9 k-points) on 16 vCPUs (AMD EPYC), summing to 17 min.", "Our DFT code, r²SCAN single point with band energies, 2 runs (40 atoms, bands at 1 k-point): 14 s (2×2×2 k-mesh) and 17 s (3×3×3 k-mesh) on 4 vCPUs (AMD EPYC).", "Our DFT code, HSE06 single point with band energies (40 atoms, 2×2×2 k-mesh, bands at 1 k-point): 1.9 min on 16 vCPUs (AMD EPYC).", "Our DFT code, HSE06 single point, 2 runs (cell with vacuum): 30 min (160 atoms, 1 k-point) and 33 min (80 atoms, 4 k-points) on 32 vCPUs.", "Our DFT code, HSE06 single point, out of memory (200 atoms, 2 k-points, cell with vacuum): 84 s on 16 vCPUs (Intel Xeon).", "Together these used 51 vCPU-hours.", "These runs were for 3 cuts of its faces together."]}}